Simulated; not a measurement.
{"formula": "CsTmCdTe3", "space_group": "Cmcm", "property": "relaxed structure and ground state", "method": {"name": "optB88-vdW", "program": "VASP 6.6.1", "in_general": "The crystal is relaxed with density functional theory in VASP, a plane-wave PAW code, using optB88-vdW, a nonlocal van der Waals functional, with spin. DFT starts from a learned potential's guess (PET-MAD or PET-OMat) where that lies near the starting structure, and from the starting structure too where the guess goes far. A few collinear magnetic orders are tried wherever a moment survives, and the relaxation keeps the starting symmetry unless such an order lowers it. All this is at 0 K, for perfectly ordered crystals, without zero-point energy, spin–orbit coupling or a Hubbard U. VASP gives the energies, forces and stresses, and our own optimiser moves the atoms and the cell, with the stress corrected for the finite cutoff.", "caveats": ["Tm's empty 4f level may really lie below the conduction band, and narrow the gap.", "Holding 4f in the core can leave false steps in formation energy against La and Lu, which keep it in the valence. We haven't measured them in optB88-vdW. A frozen 4f shell overstates the lanthanides' contraction. In our r²SCAN tests against measured cells, insulators' volumes were typically 2% too large with Pr or Nd and 1 to 2% too small with Dy to Tm, against 0.5% too large with Y, La or Lu.", "Spin–orbit coupling, which is left out, may narrow this gap. In our tests on 257 tellurides, pooled over methods from PBE and r²SCAN to hybrids and G₀W₀, it took 0.2 eV off the gap in the median, and up to 0.6.", "Our PAW files hold the 4f electrons of Tm in the core, as those of a trivalent ion, so its 4f moments and levels are left out unless a method treats that shell by name."]}, "notes": ["Tm is calculated as trivalent, with its 4f electrons held in the core, so their moment and levels are left out."], "values": {"volume_Å3_per_atom": 36.77, "density_g_per_cm3": 6.0, "formation_energy_eV_per_atom": -1.114, "band_gap_eV": 1.5, "least_direct_gap_eV": 1.5, "magnetic_order_without_4f_moments": "none"}, "structure": {"cell": {"a": 4.479, "b": 16.765, "c": 11.753}, "sites": [["Cs", "4c", 0, 0.2503, 0.25], ["Tm", "4a", 0, 0, 0], ["Cd", "4c", 0, 0.5424, 0.25], ["Te", "4c", 0, 0.9353, 0.25], ["Te", "8f", 0, 0.3756, 0.5418]], "relaxed_in": "optB88-vdW", "starting_structure": "a measured one from the Crystallography Open Database", "before_relaxation": {"space_group": "Cmcm", "cell": {"a": 4.457, "b": 16.824, "c": 11.696}, "sites": [["Cs", "4c", 0, 0.2519, 0.25], ["Tm", "4a", 0, 0, 0], ["Cd", "4c", 0, 0.5409, 0.25], ["Te", "4c", 0, 0.9363, 0.25], ["Te", "8f", 0, 0.3774, 0.5439]]}}, "measured": ["Measured at an unlisted temperature: a = 4.457 Å, b = 16.824 Å and c = 11.696 Å (Liu et al., Inorganic Chemistry, 2008; COD 4304180). The relaxed volume is 0.6% larger. In the measured cell, the relaxed fractional coordinates put every atom within 0.04 Å of its measured place."], "notes_on_the_results": {"notes": ["Relaxed CsTmCdTe₃: space group Cmcm, 12 atoms in the primitive cell, 36.77 Å³ per atom, 6.00 g/cm³", "Neighbours: Cs has 8 Te (2 at 3.83, 4 at 3.93 and 2 at 4.02 Å). Tm has 6 Te (4 at 3.10 and 2 at 3.13 Å) [TmTe₆ octahedron, angles 85 to 95°]. Cd has 4 Te (2 at 2.81 and 2 at 2.87 Å) [CdTe₄ tetrahedron, angles 103 to 121°]. Te1 has 2 Cd at 2.87 Å, 2 Tm at 3.13 Å and 2 Cs at 3.83 Å. Te2 has 1 Cd at 2.81 Å, 2 Tm at 3.10 Å and 3 Cs (2 at 3.93 and 1 at 4.02 Å). The shortest Tm–Cd distance is 3.76 Å.", "Formation energy: −1.114 eV per atom, from bcc Cs (space group Im-3m), hcp Tm (space group P6_3/mmc), hcp Cd (space group P6_3/mmc) and trigonal Te (space group P3_121).", "Holding 4f in the core can leave false steps in formation energy against La and Lu, which keep it in the valence. We haven't measured them in optB88-vdW. A frozen 4f shell overstates the lanthanides' contraction. In our r²SCAN tests against measured cells, insulators' volumes were typically 2% too large with Pr or Nd and 1 to 2% too small with Dy to Tm, against 0.5% too large with Y, La or Lu. Tm's empty 4f level may really lie below the conduction band, and narrow the gap.", "Magnetism: no moments survive from a start with parallel spins. Tm's 4f moment is left out, since its 4f electrons are held in the core.", "Band gap (optB88-vdW): 1.50 eV, direct, at Γ. Spin–orbit coupling, which is left out, may narrow this gap. In our tests on 257 tellurides, pooled over methods from PBE and r²SCAN to hybrids and G₀W₀, it took 0.2 eV off the gap in the median, and up to 0.6."]}, "run_times": {"this_calculation": ["VASP, optB88-vdW single point (12 atoms, 12 k-points, spin-polarised, light settings): 90 s on 16 vCPUs (AMD EPYC).", "The learned potential PET-OMat, finite-difference Hessian to precondition DFT's relaxation, 2 runs (12 atoms): 9 s each on 4 vCPUs (AMD EPYC).", "VASP, optB88-vdW relaxation, 2 runs (12 atoms): 3.9 min (12 k-points, 4 steps) and 4.7 min (81 k-points, 3 steps) on 16 vCPUs.", "VASP, optB88-vdW single point with band energies (12 atoms, 24 k-points, bands at 56 k-points): 2.6 min on 16 vCPUs (Intel Xeon).", "Together these used 3.4 vCPU-hours."]}}